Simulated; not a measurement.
{"formula": "PdPt2In2", "space_group": "C2/c", "property": "electric field gradients and quadrupole couplings", "method": {"name": "r²SCAN", "program": "our DFT code", "known_error": "These runs use's own PAW data, which differ from the ground state's."}, "notes": ["The gradients are for atoms at rest. Vzz is the tensor's principal value of largest size. A coupling is the size of eQVzz/h, for the isotope's tabulated quadrupole moment Q (Stone, IAEA, INDC(NDS)-0833, 2021).", "Spin–orbit coupling is left out, which can move the gradients at and beside Pt and In. In our tests it moved some heavy elements' by next to nothing, and Bi's in Bi₂Se₃ by over half.", "We haven't compared a gradient at Pt with measurement, so the known error doesn't cover it."], "caution": "Some of these results are doubtful; see the notes after them.", "structure": {"cell": {"a": 9.726, "b": 5.159, "c": 7.528, "beta": 114.63}, "sites": [["Pd", "4e", 0, 0.1768, 0.25], ["Pt", "8f", 0.113, 0.3606, 0.9671], ["In", "8f", 0.1768, 0.1472, 0.6445]], "relaxed_in": "r²SCAN", "starting_structure": "a calculated one from the Alexandria database"}, "values": {"sites": {"Pd": {"Vzz_1e21_V_per_m2": 6.2, "asymmetry": 0.2, "isotope": "105Pd", "quadrupole_coupling_size_MHz": 99.0, "highest_NQR_line_MHz": 29.5}, "Pt": {"Vzz_1e21_V_per_m2": -19.8, "asymmetry": 0.41, "Vzz_axis": "towards a neighbouring Pt"}, "In": {"Vzz_1e21_V_per_m2": 4.72, "asymmetry": 0.91, "isotope": "115In", "quadrupole_coupling_size_MHz": 88.2, "highest_NQR_line_MHz": 13.7}}}, "ground_state": {"method": "r²SCAN", "program": "our DFT code", "energy_above_hull_meV_per_atom": 96, "magnetic_order": "none"}, "notes_on_the_results": {"notes": ["By Löwdin's projections in our DFT code, Pt's d orbitals hold 9.11 electrons, and dxy + dx²−y² − (dxz + dyz)/2 − dz² is +0.03, with z along the axis of Vzz. These counts move charge from anions to cations, so they compare only between sites with like neighbours, and to about 0.03 electron. A positive imbalance makes Vzz more positive, but uneven p orbitals, which aren't counted, often outweigh it.", "The gradient at Pd and Pt is what is left of large parts that cancel. In our repeats of gradients over 0.3 × 10²¹ V/m² that passed our other checks, our DFT code's and VASP's sizes differed by over a quarter at 3 of 36 sites of Pd.", "At Pd and In, a coarser mesh of k-points may change the gradient by up to a quarter, or by 0.04 × 10²¹ V/m² where it is small.", "Where the asymmetry is near 1, Vzz's sign and axis say little."]}, "run_times": {"this_property": ["Our DFT code, r²SCAN single point with electric field gradients (10 atoms, 2,560 k-points): 56 s on 16 vCPUs (Intel Xeon).", "Our DFT code, r²SCAN single point with electric field gradients on a coarser k-mesh as a check (10 atoms, 1,280 k-points): 39 s on 16 vCPUs (Intel Xeon).", "Our DFT code, r²SCAN single point (10 atoms, 540 k-points): 43 s on 16 vCPUs (Intel Xeon).", "Together these used 37 vCPU-minutes."]}}